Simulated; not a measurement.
{"formula": "Na3Ac3US8", "space_group": "R-3m", "property": "effective masses", "method": {"name": "r²SCAN+rVV10 without spin–orbit coupling or phonons, as the bare bands' conductivity masses, averaged over each edge's carriers at 300 K", "program": "The DFT code and BoltzTraP2 26.3.1"}, "notes": ["A carrier's mass is the harmonic mean over directions.", "The distance to the next band is the least at one k-point, among the states within 0.1 eV of the edge.", "The masses are averaged over magnetic domains.", "A density-of-states mass is that of one band with both spins which would hold as many carriers.", "The moments are held in their order, which a real crystal may have lost at 300 K. Another order, even of nearly the same energy, can halve or double a heavy mass.", "Values are capped at 50 mₑ. A heavier mass is only rough, and the interpolation's noise can make it far too light.", "In reality an actinide's 5f bands are much changed by spin–orbit coupling and by correlation, which are left out, so the figures for any edge that is made of them are only a rough guide.", "Coordinates of k are in the reciprocal axes of the conventional cell.", "The remaining notes are on the crystal's structure and ground state.", "A partly filled 5f shell has several states in r²SCAN, and a calculation can end in one that is up to 0.1 eV per atom above the lowest, with another gap and another ranking of the magnetic orders.", "The ground state's moments on uranium are the spins alone, without the orbital moments that spin–orbit coupling brings. The real moments on uranium, and their order, may be quite different, or they may vanish.", "r²SCAN puts the filled 5f levels of uranium too high and the empty ones too low, so the real gap may be much wider than r²SCAN's.", "r²SCAN+rVV10 can choose the wrong magnetic order, or give one to a crystal that really has none."], "caution": "Some of these results are doubtful; see the notes after them.", "structure": {"cell": {"a": 8.635, "c": 19.395}, "sites": [["Na", "9d", 0.5, 0, 0.5], ["Ac", "9e", 0.5, 0, 0], ["U", "3a", 0, 0, 0], ["S", "6c", 0, 0, 0.2508], ["S", "18h", 0.1536, 0.8464, 0.0768]], "relaxed_in": "r²SCAN+rVV10", "starting_structure": "a calculated one from the Alexandria database"}, "values": {"electron_mass_mₑ": 3.1, "electron_masses_by_direction_mₑ": {"in the ab plane": 2.0, "along c": "over 50"}, "electron_density_of_states_mass_mₑ": 3.0, "effective_density_of_conduction_states_at_300_K_per_cm3": 1.3e+20, "conduction_bottom_at": "zone-boundary point k = (0.5, 0, 0.5)", "distance_to_the_next_conduction_band_of_its_spin_eV": 0.19, "distance_to_the_conduction_bottom_of_the_other_spin_eV": 0.8, "hole_mass_mₑ": 3.4, "hole_masses_by_direction_mₑ": {"in the ab plane": 2.3, "along c": "over 50"}, "hole_density_of_states_mass_mₑ": 2.7, "effective_density_of_valence_states_at_300_K_per_cm3": 1.1e+20, "valence_top_at": "zone-boundary point k = (0, 0, 1.5)", "distance_to_the_next_valence_band_of_its_spin_eV": 0.29, "distance_to_the_valence_top_of_the_other_spin_eV": 1.67}, "ground_state": {"method": "r²SCAN+rVV10", "program": "dft", "energy_above_hull_meV_per_atom": 77, "magnetic_order": "ferromagnetic", "kind_of_order_is_decided_in_this_method": false}, "notes_on_the_results": {"notes": ["Electrons, whose edge lies at the zone-boundary point k = (0.5, 0, 0.5): 2.05 mₑ in the ab plane and 150 along c, with a harmonic mean of 3.05. Their density-of-states mass, that of one band with both spins which would hold as many carriers as all their valleys do, is 3.04 mₑ. At the edge's own wavevector, the next band of its spin lies 0.33 eV higher. Among the states within 0.1 eV of the edge, that vertical distance falls to about 0.19 eV. The other spin's edge lies about 0.80 eV higher.", "Holes, whose edge lies at the zone-boundary point k = (0, 0, 1.5): 2.32 mₑ in the ab plane and 71 along c, with a harmonic mean of 3.43. Their density-of-states mass, that of one band with both spins which would hold as many carriers as all their valleys do, is 2.69 mₑ. At the edge's own wavevector, the next band of its spin lies 0.40 eV lower. Among the states within 0.1 eV of the edge, that vertical distance falls to about 0.29 eV. The other spin's edge lies about 1.67 eV lower.", "HSE06 puts the valence top at Γ, so the holes' masses may differ from these.", "The gap of these bands, 0.61 eV, is well under HSE06's, 2.69, so their edges may be other states than the real ones, or have other shapes.", "The remaining notes are on the crystal's structure and ground state.", "The magnetic order is undecided, since the lowest states are too close to rank with confidence.", "A distortion to a lower symmetry shifts atoms by up to 0.01 Å, which is averaged out in the structure that is given."], "on_the_method": {"known_error": "We have no test on magnets or on bands as narrow as its electrons' and holes', whose masses depend strongly on the functional, and whose real carriers often hop as small polarons."}}, "run_times": {"this_property": ["r²SCAN+rVV10 single point with band energies, 5 runs (15 atoms, 105 k-points, spin-polarised): from 2.2 min (bands at 39 k-points) to 9.2 min (bands at 280 k-points) on 16 vCPUs, summing to 32 min.", "BoltzTraP2, band interpolation and Boltzmann transport (15 atoms, 5 bands, 533 irreducible k-points): 5 s on 4 vCPUs (Intel Xeon).", "Together these used 8.6 vCPU-hours."]}}